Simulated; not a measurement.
{"title": "HCl splitting its H–Cl bond, from starts over La and O, on hydroxylated hexagonal La₂O₃(0001), with 10.0 OH per nm²", "sort": "an etchant's dissociation", "process": "chemical etching, by neutral molecules or atoms in a vacuum, with no ions, light or solvent", "equation": "the surface + HCl(g) → Cl (on 2 La) + H (on 1 OH)", "notation": "A star marks an atom that is bound to the rest of the solid, a dot a dangling bond, and (g) one molecule or atom in the gas.", "surface": "hydroxylated hexagonal La₂O₃(0001), with 10.0 OH per nm².", "molecules": ["HCl, hydrogen chloride"], "series": [{"series": "A molecule parts over two of the surface's atoms (the proton's relay: none; the surface: hydroxylated hexagonal La₂O₃(0001), with 10.0 OH per nm²; the atoms to which its halves are drawn: La and O)", "what_changes": "the etchant", "here": "HCl"}, {"series": "A molecule parts over two of the surface's atoms (the etchant: HCl; the proton's relay: none; the atoms to which its halves are drawn: a cation and O)", "what_changes": "the surface and its site", "here": "hydroxylated hexagonal La₂O₃(0001), with 10.0 OH per nm²; La and O"}], "method": {"slab": "The slab was cut from the bulk crystal, with 2 layers of five planes, of which the lowest is held. Water was split on it, at places that were sought with the learned potential PET-MAD and ranked in r²SCAN+rVV10. Its top layer is an oxyhydroxide, with one OH in twelve buried. Its back is bare and relaxed. For this record DFT relaxed all but the 45 held atoms of the slab's 108 (La₃₆H₁₂O₆₀), in a periodic cell of 11.79 by 11.79 Å at 120° (1.20 nm²) that is 27.5 Å high. The cell's sides and the held atoms' places were set beforehand, with our DFT code, another plane-wave PAW code.", "dft": "Plane-wave PAW DFT in VASP 6.6.1, with a cutoff of 500 eV, the Γ point alone, Gaussian smearing of 0.01 eV and a dipole correction. Each gas is one molecule in a box, at the same cutoff. The PAW datasets are VASP's Cl_h, H_GW, La_GW and O_GW_new, whose projectors are applied in real space on slabs. Structures were converged on r²SCAN+rVV10's own forces, to 0.03 eV/Å unless a doubt says otherwise, by our optimiser, in which a learned potential only chooses the next point. Each energy is then a single point from a fresh start, with its total moment held at a whole number. Where a closed shell on a slab had orbitals that polarise easily, or a narrow gap, a start with opposed moments was tried too, and a triplet if that won, if the gap was narrow or, in r²SCAN+rVV10, if one atom had filled and empty levels close together. A molecule with a small gap was tried at other total moments. Other methods began from r²SCAN+rVV10's moments, and on a slab kept an open shell's total. The lowest state is given, and that search can miss a lower one. The values in HSE06-D3(BJ), rev-vdW-DF2 and RPBE are such single points on r²SCAN+rVV10's structures, and not those methods' own minima or saddles. RPBE has no dispersion term, so can put a state that dispersion binds, as it does a large adsorbed molecule, far too high. Short launches in RPBE start each run, seed its spins, and print the charges of r²SCAN+rVV10's orbitals, which they then hold still. Their energies and forces, of which VASP can warn, aren't used. HSE06's exact exchange is on VASP's coarser grid (PRECFOCK = Fast), which by an estimate puts about 1% of such cases off by 0.02 to 0.05 eV, or over 10% of a small value.", "search": "Paths were searched with the potential PET-MAD (PET-MAD-S 1.6, learned from r²SCAN without spin), with D3(BJ) added. From 8 choices of reacting atoms it relaxed 128 poses with the bonds half made, tried to climb from 18 of them to saddles, and drove the bonds from 16 other starts, and found 16 paths, repeats included. One of the lowest paths was then tried in DFT. A lower path, or another reaction altogether, may exist. Any barrier between the gas and the path's start wasn't searched for in DFT. Beside those counts, a second search from 33 new starts, with another learned potential, offered DFT no further path.", "zero_point_terms": "They are harmonic, from the vibrations of 8 atoms at and around the reacting bonds, with all the others held. DFT's are from central differences of 0.03 Å, which soften the turning of an X–H, so that a free H₂'s or HF's reads up to about 200i cm⁻¹. "}, "known_errors": ["This sort of step hasn't been checked against measurements. Where 17 saddles from the same search were set against experiments, mostly for small molecules on silicon and metals, r²SCAN+rVV10's energy from the gas was off by 0.38 eV on average (70% of their mean size), and too low in 16. These checks, and any counts of repeated searches, are from calculations in our DFT code, another code. The quickest 26 of 28 steps that were searched afresh in both codes had the same sort of outcome, though in one a search found only a part of the path. Their r²SCAN+rVV10 barriers and other energies differed by a mean 0.018 eV (under 2%), and by at most 0.05 eV but for two reaction energies (0.13 and 0.28 eV), whose searches probably found different products. The other 2 weren't compared.", "In a random 44 steps with a whole barrier, a harder search from another seed moved that by a mean 0.04 eV (3%), and lowered no highest saddle by over 0.05 eV, but in two it found only a barrier 0.3 or 0.5 eV (5 or 48%) higher. Of eight with a partial or stray path, it lowered one by 1.05 eV (75% of those barriers' mean). Of 11 with no barrier, it gave a saddle in one. ", "Energies are electronic ones, extrapolated to no smearing, with no zero-point, thermal or entropy terms and no spin–orbit coupling. They hold for this slab and coverage, and the slab's size wasn't varied for this case."], "doubts": ["The ending has many forms. This is the lowest that a search found in this cell, and an adsorbate may bring about a lower one."], "reacting_bonds": {"mechanism_searched": "The molecule's Cl is drawn towards La, but may end elsewhere. Its H is drawn towards O, but may end elsewhere.", "site_and_mechanism": "over two bonded atoms", "bonds_to_break": ["Cl109–H110"], "pairs_that_the_search_drew_together": ["La79–Cl109", "O83–H110"]}, "outcome": "No barrier was found along this path. DFT followed it downhill to the reacted state. It starts 0.24 eV below the reactants apart, with the gas's nearest atom 2.4 Å from one of the surface's.", "values": [{"quantity": "barrier from the path's start to its end", "definition": "No saddle was found, in r²SCAN+rVV10. The other methods didn't test that.", "eV": {"r²SCAN+rVV10": 0.0}}, {"quantity": "reaction energy", "definition": "The energy of the path's end less that of the reactants apart. It's negative where the step releases energy. The product is the minimum in which this path ends, and may not be the lowest.", "eV": {"r²SCAN+rVV10": -1.6, "HSE06-D3(BJ)": -1.63, "rev-vdW-DF2": -1.44, "RPBE": -0.87}, "agreement": "The slab's 3 methods with dispersion agree on the sign, and span 0.19 eV, or 12% of r²SCAN+rVV10's value. RPBE, without dispersion, has the same sign as r²SCAN+rVV10.", "zero_point_term_to_add_eV": {"r²SCAN+rVV10": 0.15}}, {"quantity": "reaction energy to the lowest product found", "definition": "The energy of the same bond's splitting, to the lowest product of a separate search over sites and conformers, which a learned potential proposed and DFT relaxed. No path to that product was calculated. This case's series take this value. Its route or site: over two bonded atoms. In it La75 is bonded to O70, O69, O89, O82, O87, O65 and Cl109; O82 is bonded to H110, La81, La75 and La76; Cl109 is bonded to La75; H110 is bonded to O82. The lowest product also has O65–La81 formed, and La55–O82, O65–La77 and La81–O102 parted, which its energy includes.", "eV": {"HSE06-D3(BJ)": -2.32, "rev-vdW-DF2": -2.04, "RPBE": -1.52}}], "states": {"about": "All of these are r²SCAN+rVV10's, unless a key names another method. An atom's number is its place in the cell, and a bonded neighbour is any atom within about 1.3 times the sum of the covalent radii, which at a saddle can be a mere contact. Energies count from the surface before the step, with any arriving gas far away. Stiff vibrations are the harmonic ones above 1300 cm⁻¹, of the atoms around the reacting bonds alone. A slab's gap and edges are those of the whole thin slab at its k-points, surface states and underside included, so they aren't the material's own. Where a molecule has no bound empty level, its LUMO is a state of its box. The dipole is the whole cell's, and is positive where its positive end is on top. Bader's charges are from VASP's smooth valence density, in basins that critic2 found, and in tests lay up to 0.23 e from those of our DFT code (about 6% of Si's, and 10% of H's). ", "in_order": [{"state": "the surface before the step", "is": "a minimum", "stiff_vibrations_per_cm": [2987], "bonded_neighbours_Å": {"La79": "O83 2.33, O70 2.39, O64 2.41, O100 2.46, O87 2.52, O91 2.61", "O83": "La79 2.33, La73 2.34, La56 2.57, La77 2.69"}, "bader_charges_e": {"La79": 2.15, "O83": -1.38}, "gap_eV": {"r²SCAN+rVV10": 3.76, "HSE06-D3(BJ)": 4.35}, "band_edges_from_the_vacuum_eV": {"r²SCAN+rVV10": {"highest_filled": -4.61, "lowest_empty": -0.85}, "HSE06-D3(BJ)": {"highest_filled": -5.24, "lowest_empty": -0.89}}, "dipole_e_Å": 0.69}, {"state": "the arriving gas", "is": "a molecule of HCl", "lengths_Å": {"Cl109–H110": 1.28}, "stiff_vibrations_per_cm": [2979], "bonded_neighbours_Å": {"Cl109": "H110 1.28", "H110": "Cl109 1.28"}, "bader_charges_e": {"Cl109": -0.3, "H110": 0.3}, "homo_lumo_gap_eV": {"r²SCAN+rVV10": 7.79, "HSE06-D3(BJ)": 8.3}}, {"state": "the path's start", "is": "no minimum, but the point from which DFT's free relaxation began, as the potential's search placed it", "energy_eV": -0.24, "lengths_Å": {"Cl109–H110": 1.29, "La79–Cl109": 4.9, "O83–H110": 4.08}}, {"state": "the path's end", "is": "a minimum", "energy_eV": -1.6, "lengths_Å": {"Cl109–H110": 2.18, "La79–Cl109": 3.19, "O83–H110": 3.54}, "stiff_vibrations_per_cm": [3006, 3318], "bonded_neighbours_Å": {"La79": "O70 2.33, O83 2.34, O64 2.45, O87 2.55, O91 2.60, O100 2.70, O68 3.05, Cl109 3.19", "O83": "La79 2.34, La73 2.35, La56 2.49, La77 2.74", "Cl109": "La79 3.19, La73 3.33", "H110": "O100 0.98"}, "bader_charges_e": {"La79": 2.13, "O83": -1.37, "Cl109": -0.8, "H110": 0.65, "sum over the atoms from the gas": -0.15}, "gap_eV": {"r²SCAN+rVV10": 4.21, "HSE06-D3(BJ)": 5.01}, "dipole_e_Å": 0.12, "other_bonds_since_the_reactants": "La73–Cl109 and O100–H110 formed"}]}, "structures": {"about": "Positions in Å of the reacting groups and the atoms that hold them, with the vacuum along +z. The minima and saddles are r²SCAN+rVV10's. The slab is periodic in its plane, so two bonded atoms may be printed a cell apart.", "the path's start": "La56 5.89 5.78 12.74; O64 1.76 5.78 15.16; O68 4.04 7.33 14.36; O70 2.48 3.15 14.34; La73 8.06 4.73 15.82; La77 5.92 7.82 15.76; La79 3.68 4.54 15.90; O83 5.83 5.19 15.24; O87 4.15 2.22 16.73; O91 1.82 3.51 17.41; O100 3.97 6.50 17.36; Cl109 5.84 4.73 20.30; H110 5.33 5.36 19.30", "the path's end": "La56 5.90 5.78 12.71; O64 1.72 5.77 15.18; O68 4.02 7.25 14.36; O70 2.66 3.26 14.38; La73 7.99 4.57 16.00; La77 5.96 7.89 15.65; La79 3.77 4.63 15.90; O83 5.90 5.20 15.14; O87 4.25 2.27 16.73; O91 1.89 3.58 17.37; O100 3.96 6.78 17.52; Cl109 5.72 4.50 18.43; H110 4.48 6.29 18.19"}, "run_times": ["search for the step's paths with the learned potential PET-MAD and D3(BJ) (110 atoms): 1,387 s on 16 vCPUs (AMD EPYC).", "starts for a second search with the learned potential PET-MAD and D3(BJ) (110 atoms): 355 s on 8 vCPUs (Intel Xeon).", "searches for saddles and their ends with a learned potential, and not DFT (110 atoms): 12 s on one shared H100.", "r²SCAN+rVV10 relaxation in VASP, with the learned potential PET-MAD choosing the steps, 4 runs (108 to 110 atoms): 758 to 10,209 s each on 32 vCPUs (AMD EPYC).", "r²SCAN+rVV10 single point in VASP, after a rough start in RPBE, 5 runs (108 to 110 atoms): 459 to 882 s each on 32 vCPUs (AMD EPYC, Intel Xeon).", "r²SCAN+rVV10 relaxation of a molecule in VASP, with the learned potential PET-MAD choosing the steps (2 atoms): 57 s on 8 vCPUs (AMD EPYC).", "r²SCAN+rVV10 single point of a molecule in VASP, after a rough start in RPBE (2 atoms): 91 s on 8 vCPUs (AMD EPYC).", "r²SCAN+rVV10 search for saddles and their ends in VASP, with the learned potential PET-MAD choosing the steps (110 atoms): 3,342 s on 32 vCPUs (AMD EPYC).", "search for the lowest product with the learned potential PET-MAD and D3(BJ) (110 atoms): 458 s on 16 vCPUs (AMD EPYC).", "rev-vdW-DF2 single point in VASP, after a rough start in RPBE, 3 runs (108 to 110 atoms): 719 to 980 s each on 16 vCPUs (AMD EPYC, Intel Xeon).", "RPBE single point in VASP, after a rough start in RPBE, 3 runs (108 to 110 atoms): 537 to 768 s each on 16 vCPUs (AMD EPYC, Intel Xeon).", "HSE06-D3(BJ) single point in VASP, after a rough start in RPBE, 3 runs (108 to 110 atoms): 1,106 to 2,240 s each on 32 vCPUs (AMD EPYC, Intel Xeon).", "rev-vdW-DF2 single point of a molecule in VASP, after a rough start in RPBE (2 atoms): 48 s on 8 vCPUs (AMD EPYC).", "RPBE single point of a molecule in VASP, after a rough start in RPBE (2 atoms): 26 s on 8 vCPUs (AMD EPYC).", "HSE06-D3(BJ) single point of a molecule in VASP, after a rough start in RPBE (2 atoms): 37 s on 8 vCPUs (AMD EPYC).", "r²SCAN+rVV10 force constants by finite differences in VASP, 2 runs (108 to 110 atoms): 5,020 to 6,412 s each on 32 vCPUs (AMD EPYC, Intel Xeon).", "r²SCAN+rVV10 force constants by finite differences in VASP (2 atoms): 359 s on 8 vCPUs (AMD EPYC)."]}